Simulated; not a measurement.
{"formula": "Mn2O(PO4)", "space_group": "P-1", "property": "band gap", "method": {"name": "HSE06, without phonons or spin–orbit coupling", "program": "dft", "known_error": "In our tests on 44 magnetic insulators of 3d metals, HSE06 missed the measured gap, mostly an edge of absorption, by 0.7 eV on average, and was usually too wide."}, "notes": ["Whether the gap is direct is judged in the zone of the magnetic cell, which is twice as large as the crystal's primitive cell and folds its bands.", "The remaining notes are on the crystal's structure and ground state.", "r²SCAN+U can choose the wrong magnetic order, or give one to a crystal that really has none."], "structure": {"cell": {"a": 5.008, "b": 6.431, "c": 6.83, "alpha": 110.97, "beta": 100.85, "gamma": 104.27}, "sites": [["Mn", "2i", 0.1342, 0.0493, 0.2469], ["Mn", "2i", 0.3383, 0.7409, 0.8775], ["P", "2i", 0.3259, 0.6134, 0.3138], ["O", "2i", 0.0819, 0.3873, 0.2804], ["O", "2i", 0.2012, 0.729, 0.1748], ["O", "2i", 0.2734, 0.0434, 0.9636], ["O", "2i", 0.4237, 0.4529, 0.7607], ["O", "2i", 0.4366, 0.7825, 0.5595]], "relaxed_in": "r²SCAN+U (U = 1.7 eV on Mn)", "starting_structure": "a calculated one from the Materials Project"}, "values": {"band_gap_eV": 2.24, "gap_type": "indirect", "least_direct_gap_eV": 2.39, "sizes_of_the_largest_moments_within_atomic_spheres_μB": {"Mn": 4.12}}, "ground_state": {"method": "r²SCAN+U", "program": "dft", "energy_above_hull_meV_per_atom": 33, "band_gap_eV": 1.09, "magnetic_order": "antiferromagnetic"}, "notes_on_the_results": {"notes": ["The remaining notes are on the crystal's structure and ground state.", "Another structure of this formula, one from the Materials Project in space group P-1 too but with its atoms arranged differently, lies 32 meV per atom below the crystal."]}, "run_times": {"this_property": ["HSE06 single point with band energies (32 atoms, 18 k-points, bands at 6 k-points, spin-polarised): 87 s on 16 vCPUs (Intel Xeon)."]}}